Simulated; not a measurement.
{"formula": "PbCrSbO6", "space_group": "P-31c", "property": "relaxed structure and formation energy", "method": {"name": "r²SCAN+U (U = 1 eV on Cr)", "program": "dft", "known_error": "On oxides and halides with a U in our tests, it missed measured formation enthalpies by 0.03 eV per atom and volumes by 1% on average. Its competing phases and elements may have used any of our builds. Put on one zero, their energies agreed within 0.13 meV per atom in nine of ten, but about one magnetic run in fifty ended in another state."}, "notes": ["A learned potential took the relaxation's first steps, and DFT finished it. No distortion of lower symmetry was looked for, except any that an order of spins or orbitals brings, so the crystal may be unstable against one.", "The values with spin–orbit coupling rest on a further run, with no atom moved and the spins started along c. All the others leave it out. In our tests on four compounds of Pb, formation energies lay 0.12 eV per atom below measured enthalpies on average without the coupling, and 0.03 below with it.", "The hull is built from a list of measured and predicted phases of these elements, in the same method. Most of those were relaxed by a learned potential and then loosely by DFT, which in a few left the potential's cell as it was.", "The energies of the metals with a U, and of O₂, F₂ and Cl₂, each have a shift that is fitted to measured formation enthalpies.", "The formation energy is relative to fcc Pb, Cr's fitted energy, rhombohedral Sb and O₂'s fitted energy.", "Our list of phases has no other structure of this formula, so none was compared.", "Its gap is called direct or indirect in the zone of the magnetic cell, which is twice as large as the crystal's primitive cell and folds its bands.", "In our tests on oxides, the gap in r²SCAN with a U missed measured ones by 0.5 eV on average, and was about as often too wide as too narrow.", "r²SCAN+U can choose the wrong magnetic order, or give one to a crystal that really has none."], "caution": "Some of these results are doubtful; see the notes after them.", "structure": {"cell": {"a": 5.164, "c": 9.184}, "sites": [["Pb", "2b", 0, 0, 0], ["Cr", "2c", "1/3", "2/3", 0.25], ["Sb", "2d", "2/3", "1/3", 0.25], ["O", "12i", 0.0011, 0.3558, 0.1339]], "relaxed_in": "r²SCAN+U (U = 1 eV on Cr)", "before_relaxation": {"source": "a calculated one from the Alexandria database", "space_group": "P-31c", "cell": {"a": 5.25, "c": 9.319}, "sites": [["Pb", "2b", 0, 0, 0], ["Cr", "2c", "1/3", "2/3", 0.25], ["Sb", "2d", "2/3", "1/3", 0.25], ["O", "12i", 0.0004, 0.3568, 0.1338]]}}, "values": {"formation_energy_eV_per_atom": -1.666, "energy_above_hull_meV_per_atom": 79, "band_gap_eV": 0.16, "gap_is_direct": false, "least_direct_gap_eV": 0.32, "density_g_per_cm3": 7.47, "volume_Å3_per_atom": 11.78, "magnetic_order": "antiferromagnetic", "kind_of_order_is_decided_in_this_method": true, "net_moment_μB_per_formula_unit": 0.0, "formation_energy_with_spin_orbit_eV_per_atom": -1.631, "band_gap_with_spin_orbit_eV": 0.18, "dimensions_of_bonding": 3, "is_polar": false, "nearest_neighbours_Å": {"Cr–O": 1.98, "Sb–O": 1.98, "Pb–O": 2.21}, "neighbours": {"Pb": "6 O at 2.21 Å [PbO₆ octahedron]", "Cr": "6 O at 1.98 Å [CrO₆ octahedron, angles 82 to 94°]", "Sb": "6 O at 1.98 Å [SbO₆ octahedron, angles 82 to 94°]", "O": "1 Cr at 1.98 Å, 1 Sb at 1.98 Å and 1 Pb at 2.21 Å"}, "shortest_distances_of_other_pairs_Å": {"Cr–Sb": 2.98, "Pb–Cr": 3.76, "Pb–Sb": 3.76}, "lowest_mixture_of_other_formulas": [{"formula": "PbCrO4", "space_group": "P2_1/c", "share_of_atoms": 0.444, "formation_energy_eV_per_atom": -1.692, "structure_is_from": "the Materials Project"}, {"formula": "PbSb2O6", "space_group": "P-31m", "share_of_atoms": 0.333, "formation_energy_eV_per_atom": -1.651, "structure_is_from": "the Materials Project"}, {"formula": "CrSbO4", "space_group": "I4_1md", "share_of_atoms": 0.222, "formation_energy_eV_per_atom": -1.996, "structure_is_by_analogy": true}], "energy_above_that_mixture_meV_per_atom": 79}, "notes_on_the_results": {"notes": ["Through its 6 O, Pb shares corners with 6 Cr and 6 Sb. Through its 6 O, Cr shares edges with 3 Sb, and corners with 6 Pb. Through its 6 O, Sb shares edges with 3 Cr, and corners with 6 Pb.", "Occupations of the d shells' natural orbitals, out of 1 for each spin, with U = 1 eV on Cr: Cr, majority 0.98, 0.96 × 2, 0.31 × 2 and minority 0.24 × 2, 0.09 × 3.", "The electrons with a U may settle in several states, and this is the lowest that a search found in this cell.", "Spin–orbit coupling changes the gap by at most a third, and on average narrows the direct gaps by under a third of the least one, so the bands are taken not to be inverted by it. Its band edges weren't searched for again with spin–orbit coupling, so its gap with that may be too wide."]}, "run_times": {"relaxation_and_ground_state": ["The learned potential PET-OMat, first guess at the structure, which DFT may not use (18 atoms): 11 s on 4 vCPUs (AMD EPYC).", "r²SCAN+U single point, 7 runs: from 19 s (18 atoms, 144 k-points, light settings) to 49 s (18 atoms, 144 k-points, spin-polarised, light settings) on 4 vCPUs (Intel Xeon), summing to 3.4 min.", "r²SCAN+U single point, 6 runs (spin-polarised): from 22 s (18 atoms, 600 k-points) to 69 s (36 atoms, 300 k-points) on 16 vCPUs (Intel Xeon), summing to 4.2 min.", "r²SCAN+U search for the lowest filling of the orbitals, 2 runs (spin-polarised, light settings): 27 s (36 atoms, 12 k-points) and 49 s (18 atoms, 18 k-points) on 4 vCPUs (Intel Xeon).", "r²SCAN+U relaxation (18 atoms, 196 k-points, spin-polarised, 6 steps): 23 s on 16 vCPUs (Intel Xeon).", "r²SCAN+U single point with band energies, 4 runs (36 atoms, spin-polarised): from 26 s (36 k-points, bands at 14 k-points) to 2.1 min (300 k-points, bands at 10 k-points) on 16 vCPUs, summing to 5.3 min.", "r²SCAN+U+SOC single point with band energies (36 atoms, 36 k-points, bands at 14 k-points): 86 s on 16 vCPUs (Intel Xeon).", "Together these used 3.3 vCPU-hours."]}}